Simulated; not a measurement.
{"formula": "Pt5Al3", "space_group": "Pbam", "property": "surface energy and work function", "of": {"face": "(0 4 1)", "termination": "Pt2Al, with PtAl at 0.15 Å beneath it as cut"}, "method": {"name": "r²SCAN on a slab", "program": "dft", "known_error": "In our r²SCAN tests, work functions were 0.2 eV too low on average and up to 0.7 (37 faces of 16 crystals), and five elements' mean surface energies within 21% of measurement; compounds' are untested."}, "notes": ["The surface stress is rough: in our test on one face of a metal, it went from 0.8 to 1.9 N/m with the mesh and the thickness.", "The cut breaks 26.9 Pt–Al (2.53 to 2.79 Å), 15.4 Pt–Pt (2.79 to 2.92 Å) and 3.8 Al–Al (3.03 Å) bonds per nm², for the two new faces together.", "The slab is bare and stoichiometric. A learned potential (PET-OMat) chose its cut and starting positions, from which r²SCAN relaxed it. A reconstruction may have been missed, and no other thickness was tried.", "The values leave out spin–orbit coupling."], "values": {"surface_energy_J_per_m2": 1.52, "work_function_eV": 5.12, "tensile_surface_stress_averaged_over_directions_N_per_m": 3.8, "outer_atoms_move_out_from_slab_middle_A": {"Al": -0.1, "Pt": -0.16}}, "structure": {"cell": {"a": 5.423, "b": 10.798, "c": 3.97}, "sites": [["Pt", "2a", 0, 0, 0], ["Pt", "4g", 0.0692, 0.2686, 0], ["Pt", "4h", 0.2077, 0.6073, 0.5], ["Al", "2c", 0, 0.5, 0], ["Al", "4h", 0.1834, 0.8606, 0.5]], "relaxed_in": "r²SCAN", "starting_structure": "a calculated one from the Materials Project", "slab": {"atoms": 80, "thickness_A": 11.2, "surface_cell": {"a": 5.42, "b": 19.2, "gamma": 90.0}}}, "ground_state": {"method": "r²SCAN", "program": "dft", "energy_above_hull_meV_per_atom": 0, "magnetic_order": "none"}, "run_times": {"this_property": ["The learned potential PET-OMat, first guess at the structure, which DFT may not use (16 atoms): 8 s on 4 vCPUs (Intel Xeon).", "The learned potential PET-OMat, screening and relaxations of candidate slabs, 4 runs: from 25 s (at most 112 atoms, 1 face) to 4.6 min (at most 112 atoms, 14 faces) on 16 vCPUs, summing to 6.9 min.", "r²SCAN relaxation in a fixed cell, 3 runs (cell with vacuum): from 61 s (16 atoms, 70 k-points, 4 steps) to 8.3 min (80 atoms, 14 k-points, 4 steps) on 16 vCPUs (AMD EPYC), summing to 13 min.", "r²SCAN single point, 6 runs: from 14 s (16 atoms, 980 k-points) to 2.5 min (80 atoms, 30 k-points, cell with vacuum) on 16 vCPUs (AMD EPYC), summing to 5.0 min.", "Together these used 6.7 vCPU-hours.", "These runs were for 3 cuts of its faces together."]}}